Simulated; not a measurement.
{"formula": "TiAuZn", "space_group": "P6_3/mmc", "property": "magnetic moments under pressure", "method": {"name": "r²SCAN, from cells of slightly less and more volume with the shape and atoms relaxed, at 0 K", "program": "dft", "known_error": "In our tests of r²SCAN on three strongly magnetic metals, the net moment's fall with pressure was within 12% of the measured one in two of them, but three times too small in YFe₂, and in 29 crystals whose d ln m/d ln V was 1 or more, another meta-GGA found no magnetic order in half, and typically differed by a factor of two in the rest."}, "notes": ["The values leave out spin–orbit coupling."], "caution": "The crystal's structure or ground state is in some doubt; see the notes after the results.", "structure": {"cell": {"a": 4.431, "c": 5.586}, "sites": [["Ti", "2a", 0, 0, 0], ["Au", "2c", "1/3", "2/3", 0.25], ["Zn", "2d", "1/3", "2/3", 0.75]], "relaxed_in": "r²SCAN", "starting_structure": "a guess, made by putting other elements into another crystal's structure, and relaxing or resizing it with learned potentials"}, "values": {"log_moment_slope_with_log_volume": 4.61, "hydrostatic_bulk_modulus_GPa": 127}, "ground_state": {"method": "r²SCAN", "program": "dft", "energy_above_hull_meV_per_atom": 0, "magnetic_order": "antiferromagnetic"}, "notes_on_the_results": {"notes": ["With 2% less and more volume (steps of 0.02 in ln V), and the shape and atoms relaxed, in the same magnetic order, the pressure changes by +2.64 and −2.45 GPa, which is a bulk modulus of 127 GPa. Each 1% of volume changes a by 0.20% and c by 0.59%.", "The integral of the spin density's size, which is 0.25 μB per atom, changes by −9.92% when squeezed and by +8.50% when stretched, so d ln m/d ln V is 4.61.", "The remaining notes are on the crystal's structure and ground state.", "Only some starts reach its moments, and DFT often gives such a metal moments that the real one lacks, so this one's may not be real.", "In its magnetic order, a distortion shifts atoms by up to 0.03 Å, which is averaged out in the structure that is given."]}, "run_times": {"this_property": ["r²SCAN relaxation in a fixed cell, 8 runs (12 atoms, 540 k-points, spin-polarised): from 71 s (1 step) to 3.0 min (3 steps) on 16 vCPUs (Intel Xeon), summing to 19 min."]}}